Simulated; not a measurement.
{"formula": "AgTe2", "space_group": "Pnnm", "property": "electric field gradients and quadrupole couplings", "method": {"name": "r²SCAN+rVV10", "program": "dft", "known_error": "In our tests on 74 crystals, 83 quadrupole couplings of various elements lay typically 10% from the measured ones, and within 25% four times in five, though small ones can be far off."}, "notes": ["The gradients are for atoms at rest. Vzz is the tensor's principal value of largest size.", "Spin–orbit coupling is left out, which can move the gradients at and beside Te. In our tests it moved some heavy elements' by next to nothing, and Bi's in Bi₂Se₃ by over half."], "caution": "Some of these results are doubtful; see the notes after them.", "structure": {"cell": {"a": 5.741, "b": 7.084, "c": 4.24}, "sites": [["Ag", "2a", 0, 0, 0], ["Te", "4g", 0.1857, 0.3819, 0]], "relaxed_in": "r²SCAN+rVV10", "starting_structure": "a calculated one from the Alexandria database"}, "values": {"sites": {"Ag": {"Vzz_1e21_V_per_m2": -1.09, "asymmetry": 0.53, "Vzz_axis": "at 50° to its shortest bond (to Te)"}, "Te": {"Vzz_1e21_V_per_m2": 48.9, "asymmetry": 0.19}}}, "ground_state": {"method": "r²SCAN+rVV10", "program": "dft", "energy_above_hull_meV_per_atom": 12, "magnetic_order": "none"}, "notes_on_the_results": {"notes": ["By Löwdin's projections, Ag's d orbitals hold 9.81 electrons, and dxy + dx²−y² − (dxz + dyz)/2 − dz² is −0.01, with z along the axis of Vzz. These counts move charge from anions to cations, so they compare only between sites with like neighbours, and to about 0.03 electron. A positive imbalance makes Vzz more positive, but uneven p orbitals, which aren't counted, often outweigh it.", "At Te, a coarser mesh of k-points may change the gradient by up to a quarter, or by 0.04 × 10²¹ V/m² where it is small."]}, "run_times": {"this_property": ["r²SCAN+rVV10 single point with electric field gradients, 2 runs (6 atoms): 13 s (1,056 k-points) and 20 s (2,240 k-points) on 16 vCPUs (AMD EPYC).", "r²SCAN+rVV10 single point (6 atoms, 480 k-points): 27 s on 4 vCPUs (AMD EPYC).", "Together these used 11 vCPU-minutes."]}}